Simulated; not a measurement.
{"formula": "Fe7Al", "space_group": "I4/mmm", "property": "dilute substitutional solute", "of": {"solute": "Mn"}, "method": {"name": "r²SCAN supercell, relaxed in a fixed cell and corrected for its strain", "program": "dft", "known_error": "In pure non-magnetic metals, plain r²SCAN missed 22 measured heats of solution by 0.13 eV on average and up to 0.5, 32 changes of volume by 0.6 Å³ and up to 3.8, with transition metals' the worst, and 18 bindings with a vacancy by 0.07 eV and up to 0.2, and all three heats at saturation were 0.3 to 0.7 eV too high; no compound was checked; no magnet was checked in this functional."}, "notes": ["One atom of Mn took the place of one of Fe or Al in a ferromagnetic supercell of 72 atoms that repeats every 10.4 Å, and the atoms were relaxed in the fixed cell. Each of four unlike sites was calculated.", "An element's sites are numbered in the order in which the structure lists them.", "The remaining notes are on the crystal's structure and ground state.", "r²SCAN puts the magnetic metals Cr, Fe and Co too low in energy beside many of their compounds, so one that has been made can seem unstable, most of all where that element is among its competing phases.", "r²SCAN can give a metal moments that are too large, or that the real one lacks, and can choose the wrong order."], "structure": {"cell": {"a": 4.067, "c": 11.473}, "sites": [["Fe", "2a", 0, 0, 0], ["Fe", "4e", 0, 0, 0.2523], ["Fe", "8g", 0, 0.5, 0.1286], ["Al", "2b", 0, 0, 0.5]], "relaxed_in": "r²SCAN", "starting_structure": "a calculated one from the Alexandria database"}, "values": {"replaces": "Fe", "site": ["Fe", "8g", 0, 0.5, 0.1286], "heat_of_solution_from_its_element_eV": 0.27, "chemical_potential_of_the_replaced_atom_for_that_heat_from_its_element_eV": 0.0, "heat_of_solution_at_saturation_eV": 0.27, "change_of_volume_Å3_per_solute_atom": 1.7, "solute_moment_μB": 3.2}, "ground_state": {"method": "r²SCAN", "program": "dft", "energy_above_hull_meV_per_atom": 5, "magnetic_order": "ferromagnetic"}, "notes_on_the_results": {"notes": ["Its heat of solution on Fe3 is 0.27 eV, counted from antiferromagnetic δ-Mn (space group Im-3m, lower in r²SCAN than its usual form). That is for the growth of the host that favours the solute most, with a chemical potential, counted from the element at 0 K, of 0.00 eV for Fe, in equilibrium with elemental Fe. The heat would be 0.46 eV on Al, 0.53 eV on Fe2 and 0.53 eV on Fe1, in the growth that favours each. None of the compounds of Mn that were calculated would form first in that growth, so the heat at saturation is the same. The higher the heat at saturation, the less dissolves.", "With the Mn on Fe3, relaxing moves the nearest atoms: 11 Fe by 0.01 Å outwards on average; 2 Al by 0.03 Å outwards. The Mn ends 0.02 Å off the site, and as nearest neighbours has 12 Fe at 2.50 to 2.92 Å and 2 Al at 2.53 Å. By the cell's stress and the host's bulk modulus, each atom of Mn would swell the crystal by 1.7 Å³, or 14% of a mean atom's volume. The Mn has a moment of 3.19 μB, along the host's. It changes the crystal's net moment by +0.28 μB.", "On Al the Mn would change the volume by +1.9 Å³, has a moment of 3.38 μB along the host's, and has 14 Fe at 2.52 to 2.88 Å. On Fe2 it would change the volume by +3.2 Å³, has a moment of 3.28 μB along the host's, and has 13 Fe at 2.51 to 2.85 Å and 1 Al at 2.86 Å. On Fe1 it would change the volume by +1.4 Å³, has a moment of 2.74 μB along the host's, and has 10 Fe at 2.54 to 2.89 Å and 4 Al at 2.85 Å.", "No site between the atoms was calculated. Each cell was relaxed again after the Mn had been pushed 0.3 Å off its place, so that no symmetry could hold it. That gained no more than 0.02 eV. A lower form may still have been missed. Zero-point motion and the entropy of vibrations are left out."]}, "run_times": {"this_property": ["Choice of a supercell: 2 s on 16 vCPUs (AMD EPYC).", "r²SCAN single point (8 atoms, 1,728 k-points, spin-polarised): 38 s on 4 vCPUs (Intel Xeon 6975P-C).", "r²SCAN single point, 14 runs (spin-polarised): from 15 s (8 atoms, 1,728 k-points) to 7.8 min (72 atoms, 192 k-points) on 16 vCPUs, summing to 27 min.", "r²SCAN relaxation in a fixed cell, 13 runs (72 atoms, 3×3×3 k-mesh, spin-polarised): from 38 s (4 steps) to 9.8 min (5 steps) on 16 vCPUs, summing to 39 min.", "Together these used 18 vCPU-hours.", "Its runs, timed or not, include those on the perfect crystal, but not any shared ones behind its elements' energies and its competing phases."]}}